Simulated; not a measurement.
{"step": "HI* → H* + I*", "covered_by": "CH2CHCHCH2*, 2 in the cell, or 1.8 a nm²", "face": "Mo(110)", "about": "Part of a network of reactions for the thermal atomic layer deposition of Mo on itself. The slab was cut from the crystal at rev-vdW-DF2's lattice (a = 3.149 Å), and is 6.7 Å thick, with its lowest 50% of atoms held. In rev-vdW-DF2's tests of this slab with Cl, CO and an adatom, a finer k-mesh than the energies' moved an energy of adsorption by up to 0.03 eV (1.5%), a wider cell (where the site was the same) by 0.02 eV (0.8%), and more held layers by 0.02 eV (0.9%), where the percentages are of those energies' mean size. ", "method": "Plane-wave PAW DFT in our DFT code. rev-vdW-DF2 made the structures and vibrations, from starts that learned potentials proposed, and r²SCAN+rVV10, optB88-vdW and RPBE are single points on those structures. optB88-vdW is close kin to rev-vdW-DF2, so their agreement shows little. RPBE has no dispersion, so it binds large fragments too weakly, to the slab and to each other. A star marks what is adsorbed. Energies are electronic, with no zero-point energy unless they say so. PET-MAD ran with D3 dispersion. The slab is Mo64, with its lowest 32 atoms held, in a cell of 1.12 nm² by 22.5 Å, with a dipole correction. Its k-mesh is 2×2 shifted for structures and 3×3 for energies, which are extrapolated from a Gaussian smearing of 0.2 eV. Each energy had a search for lower electronic states. rev-vdW-DF2's also tested for a magnet, and the other methods have spin only where it found one. In a bond or a structure the slab's atoms are marked (s) and the layer's (l), and z is from the slab's highest atom under the layer alone. Atoms count as bonded within 1.22 times the sum of their covalent radii plus 0.1 Å, and hollows of different stacking aren't told apart. Wavenumbers are with the slab held still, so by the reduced mass the stretch of a bond to one of its atoms is too low, by up to about half where that atom is much the lighter. The layer is held still too, so the stretch of a heavy atom's bond to one of its light atoms can be several times too low. The layer's copies are spectators, and whatever the equation names is added to them. Every structure has that same count, which stay whole on the slab but are arranged anew, and its energy is taken against the layer alone, as its own search arranged it, which needn't be the lowest way. What is added can squeeze the spectators into the rest of a small cell, which can cost more than on a wide face at this coverage. Only a metal atom that is added, bare or in a complex, may bond to spectators, and not if one of its ligands is their like. Any other bond to one counts as another species, and so as another step. Whether such a layer would form, or last at a process's temperature, isn't tested here. Each reactant and product is at its lowest found, in a cell of its own with the whole layer.", "the_layer_alone_in_rev-vdW-DF2": {"copies_by_their_bonds": {"C to 2 Mo (×4); H to 1 Mo": 1, "C to 1 Mo; C to 2 Mo (×2); C to 3 Mo; H to 1 Mo (×2)": 1}}, "search": "The learned potential PET-MAD began 18 scans and 40 guesses with the bonds half made, tried tops in 112 further arrangements of the spectators, and refined the lowest. A further search put DFT's top on the clean face among the spectators. DFT tried only the lowest few paths, and a lower one may exist. Moves between sites, of the spectators too, are taken to be faster than the step.", "known_errors": ["Against 15 barriers of small molecules on Ru, Rh, Ir and NiAl, derived from measurements (three are those of functionals that match molecular beams, one of them RPBE), the mean absolute error was 0.41 eV (46% of the mean size) in rev-vdW-DF2, 0.50 (55%) in r²SCAN+rVV10, 0.35 (39%) in optB88-vdW and 0.16 (18%) in RPBE. On average rev-vdW-DF2 put the 7 from the gas 0.56 eV (77%) too low, the 5 splittings on the surface 0.29 eV (31%) too low and the 3 recombinations 0.28 eV (22%) too high. In rev-vdW-DF2, 29 differences between them of over 0.2 eV (0.87 on average) were 58% off, and 86% had the right sign. So rev-vdW-DF2 missed our pass mark (0.2 eV and 25%, with differences under 50% off and 85% right in sign). RPBE met it. Trends between faces are barely tested. No measured case had a halogen, a precursor or a large ligand, or was on Mo or a silicide.", "That check is of clean faces. Among spectators only two values were checked, water's binding among O on Ru and CO's barrier to burning among O on Rh (with 0.44 of a layer, against the measured 0.5), and the mean absolute error was 0.18 eV (20% of the mean size) in rev-vdW-DF2, 0.33 (37%) in r²SCAN+rVV10, 0.18 (21%) in optB88-vdW and 0.27 (30%) in RPBE. These are too few for a pass.", "A lower arrangement may exist. A fragment that is no step's reactant has seldom had such a start.", "Of 161 random states and tops on covered faces, a search twice as long from another seed found one lower by over 0.1 eV for 29 (18%), by 1.12 eV at most, and only a higher one for 25. It found one for 1 of the 2 that had none.", "In 14 random cases with no spin in the narrower cells, VASP's r²SCAN+rVV10 gave the saddles' heights over their two ends within 0.008 eV of this program's on average (1.0% of their mean size), and 0.04 eV at worst."], "outcome": "The top is a saddle that was converged on DFT's forces, with a negative curvature along its mode. DFT relaxations from its two sides gave the structures before and after it. Those could stop at 0.05 eV/Å, so either may be a shelf and no true minimum. The saddle's mode hardly changes the reacting I–H distance, so it's mainly another motion, such as a turn, a slide or an approach to the slab.", "top_above_the_reactants_eV": {"covered": {"rev-vdW-DF2": 0.15, "r²SCAN+rVV10": 0.15, "optB88-vdW": 0.11, "RPBE": 0.09, "range": "0.06 eV, 48% of their mean size (0.04 eV without RPBE)"}, "clean": {"rev-vdW-DF2": 0.02, "r²SCAN+rVV10": 0.01, "optB88-vdW": 0.03, "RPBE": 0.04}}, "top_above_the_free_molecule_eV": {"covered": {"rev-vdW-DF2": -0.71, "r²SCAN+rVV10": -0.79, "optB88-vdW": -0.73, "RPBE": -0.08, "range": "0.71 eV, 123% of their mean size (0.08 eV without RPBE)", "signs": "agree"}, "clean": {"rev-vdW-DF2": -0.89, "r²SCAN+rVV10": -0.99, "optB88-vdW": -0.86, "RPBE": -0.27}}, "top_above_the_products_eV": {"covered": {"rev-vdW-DF2": 2.79, "r²SCAN+rVV10": 3.1, "optB88-vdW": 2.72, "RPBE": 2.61, "range": "0.49 eV, 17% of their mean size (0.38 eV without RPBE)"}, "clean": {"rev-vdW-DF2": 2.46, "r²SCAN+rVV10": 2.68, "optB88-vdW": 2.46, "RPBE": 2.41}}, "reaction_energy_eV": {"covered": {"rev-vdW-DF2": -2.65, "r²SCAN+rVV10": -2.95, "optB88-vdW": -2.61, "RPBE": -2.52, "range": "0.43 eV, 16% of their mean size (0.34 eV without RPBE)", "signs": "agree"}, "clean": {"rev-vdW-DF2": -2.44, "r²SCAN+rVV10": -2.66, "optB88-vdW": -2.44, "RPBE": -2.37}}, "rise_of_the_top_from_the_clean_face_eV": {"rev-vdW-DF2": 0.19, "r²SCAN+rVV10": 0.21, "optB88-vdW": 0.14, "RPBE": 0.19, "range": "0.07 eV, 38% of their mean size (0.07 eV without RPBE)", "signs": "agree"}, "rates": {"about": "By transition-state theory, at kT/h over the highest in free energy of the top and the two sides, with no tunnelling, diffusion or count of equivalent paths. Where two fragments meet, a constant is per site, and is to be multiplied by both coverages. The adsorbate's atoms vibrate harmonically on a rigid slab, with imaginary modes and those under 50 cm⁻¹ raised to that, which understates the entropy of what is loosely bound. They leave out the layer's own vibrations and the entropy of its arrangements.", "°C": [200, 300, 400], "forward": {"rev-vdW-DF2_zero_point_change_to_the_top_eV": -0.01, "rev-vdW-DF2_prefactor_over_the_top_at_300_°C_per_s": "2.1e+12", "log10_rate_constant_per_s": {"rev-vdW-DF2": [10.9, 11.1, 11.3], "r²SCAN+rVV10": [10.9, 11.1, 11.3], "optB88-vdW": [11.3, 11.5, 11.6], "RPBE": [11.5, 11.7, 11.8], "range": [0.6, 0.6, 0.5], "range_without_RPBE": [0.4, 0.4, 0.3]}}, "backward": {"rev-vdW-DF2_zero_point_change_to_the_top_eV": -0.06, "rev-vdW-DF2_prefactor_over_the_top_at_300_°C_per_s": "4.4e+12", "log10_rate_constant_per_s": {"rev-vdW-DF2": [-16.5, -11.4, -7.8], "r²SCAN+rVV10": [-19.8, -14.1, -10.0], "optB88-vdW": [-15.7, -10.7, -7.2], "RPBE": [-14.6, -9.8, -6.4], "range": [5.2, 4.3, 3.6], "range_without_RPBE": [4.1, 3.4, 2.8]}}, "from_the_gas": {"about": "Of an ideal gas that is trapped at every collision, and then either leaves or takes this step, on 15 sites a nm². It assumes a free way to where the path begins, which may be a ready hole in the layer, so the real chance may be orders of magnitude lower.", "collisions_per_site_and_s_at_10_Pa": [7100.0, 6500.0, 6000.0], "log10_chance_per_collision_if_the_way_in_is_free": {"rev-vdW-DF2": [0.0, 0.0, 0.0], "r²SCAN+rVV10": [0.0, 0.0, 0.0], "optB88-vdW": [0.0, 0.0, 0.0], "RPBE": [-2.1, -2.2, -2.2], "range": [2.1, 2.2, 2.2], "range_without_RPBE": [0.0, 0.0, 0.0]}}}, "in_rev-vdW-DF2": {"apart": {"HI*": "I to 3 Mo", "H*": "H to 3 Mo", "I*": "I to 3 Mo"}, "along_the_path": {"before": {"eV_against_the_top_on_the_structures_mesh": 0.0, "parting_I1–H2_Å": 1.77, "bonded": "I to 2 Mo"}, "top": {"eV_against_the_top_on_the_structures_mesh": 0.0, "parting_I1–H2_Å": 1.78, "bonded": "I to 2 Mo"}, "after": {"eV_against_the_top_on_the_structures_mesh": -2.35, "parting_I1–H2_Å": 3.18, "bonded": "I to 3 Mo; H to 3 Mo"}}, "at_the_top": {"bonds_to_the_slab_Å": {"I1–Mo(s)": [2.78, 2.8]}, "own_bonds_Å": {"I1–H2": 1.78}, "bader_charge_e": -0.21, "bader_charges_e": {"I1": -0.05, "H2": -0.16}, "work_function_eV": {"the_layer_alone": 3.87, "with_it": 3.66}, "wavenumbers_cm-1": "40i 66 102 254 338 1248", "to_the_nearest_spectators_Å": ["I1–H(l) 3.26", "I1–H(l) 3.96"], "structure_Å": "I1 0.00 0.00 2.29; H2 0.10 1.68 2.88; Mo(s) -1.44 0.01 -0.10; Mo(s) 1.39 -0.05 -0.11; H(l) -0.78 -3.16 2.06; H(l) 3.92 -0.47 2.03"}}, "notes": ["On the clean face, the saddle's mode hardly changes the reacting I–H distance, so it's mainly another motion, such as a turn, a slide or an approach to the slab."], "doubts": ["The barrier to getting through the layer from the gas has no estimate here, and may be what limits this step.", "Some of these results are doubtful; see the notes after them."], "notes_on_the_results": {"doubts": ["In rev-vdW-DF2 1 of 5 starts of HI* on the clean face didn't stay as they were. The lowest of those became H* + I*, 2.49 eV below the given state, which may be short-lived."]}, "run_times": ["a search for a fragment's layers with the learned potential PET-MAD (114 atoms): 840 s on 16 vCPUs (AMD EPYC).", "anneals by molecular dynamics, and relaxations with a learned potential, and not DFT (84 atoms): 120 s on one shared H100.", "relaxations with a learned potential, and not DFT (84 atoms): 2 s on one shared H100.", "rev-vdW-DF2 relaxation of a slab in our DFT code, 4 runs (84 atoms): 75 to 103 s each on 16 vCPUs (AMD EPYC).", "rev-vdW-DF2 single point on a slab in our DFT code, with a search for lower electronic states, 4 runs (84 to 86 atoms): 33 to 390 s each on 16 vCPUs (AMD EPYC).", "a search for a fragment's poses with the learned potential PET-MAD (66 atoms): 102 s on 16 vCPUs (AMD EPYC).", "a search for a step's saddles with the learned potential PET-MAD, 3 runs (66 to 86 atoms): 571 to 1,190 s each on 16 vCPUs (AMD EPYC).", "a search for a fragment's poses among spectators with the learned potential PET-MAD (86 atoms): 368 s on 16 vCPUs (AMD EPYC).", "rev-vdW-DF2 search for a saddle and its ends in our DFT code, with the learned potential PET-MAD choosing the steps (86 atoms): 561 s on 16 vCPUs (AMD EPYC).", "r²SCAN+rVV10 single point on a slab in our DFT code, with a search for lower electronic states, 2 runs (84 to 86 atoms): 206 to 323 s each on 16 vCPUs (AMD EPYC, Intel Xeon).", "optB88-vdW single point on a slab in our DFT code, with a search for lower electronic states, 2 runs (84 to 86 atoms): 49 to 70 s each on 16 vCPUs (AMD EPYC).", "RPBE single point on a slab in our DFT code, with a search for lower electronic states, 2 runs (84 to 86 atoms): 38 to 57 s each on 16 vCPUs (AMD EPYC).", "rev-vdW-DF2 force constants of an adsorbate by finite differences in our DFT code (86 atoms): 393 s on 16 vCPUs (Intel Xeon)."]}